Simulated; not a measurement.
{"series": "Capture at the (+2/+1) level of Si on an anion's site, in several hosts", "what_changes": "the host", "about": "These values are gathered from the members' own records, and the series may have further members that aren't given here. A pair of members is compared in the methods that have both. The methods disagree on it if two put it in opposite orders, each by more than any stated margin, and it's otherwise too close to tell if one is within that margin. Signs are counted likewise. A percentage is null where the mean size is within the margin. Agreement between methods doesn't show that they're right.", "quantities": [{"quantity": "the level above the valence band, in eV", "methods_and_checks": ["DFT, in supercells of 120 to 224 sites, with the screened hybrid HSE06, r²SCAN with 1/ε∞ of exact exchange (DD-r²SCAN), the middle-range hybrid HISS and plain r²SCAN. Each has its own band edges and its own curves, along the line between the two charges' minima. A small v is a vacancy. HSE06's levels passed their lab check, missing 55 measured ones, mostly in Si, Ge and GaN, by 0.13 eV on average (10% of the gap), while HISS's and r²SCAN's failed it. HSE06's differences within a host missed by 0.14 eV, nearly their own mean size, its only three in oxides were about 0.4 eV too shallow, and no gate oxide or silicon nitride was checked."], "members": [{"member": "Si_N in wurtzite AlN", "note": "Its own record has further notes.", "HSE06": 1.66, "DD-r²SCAN": 2.13, "HISS": 2.08, "r²SCAN": 1.14}, {"member": "Si_N in β-Si₃N₄", "note": "It lies on site 1 of N's 2 kinds (3 Si at a mean 1.73 Å in the crystal). It's outside the gap in r²SCAN.", "HSE06": 0.22, "DD-r²SCAN": 0.74, "HISS": 0.59, "r²SCAN": -0.24}], "agreement": {"margin": 0.03, "all methods": {"on_each_member's_sign": {"agree": 1, "disagree": 1}, "on_each_pair's_order": {"agree": 1, "disagree": 0}}, "DD-r²SCAN against HSE06": {"on_each_member's_sign": {"agree": 2, "disagree": 0}, "on_each_pair's_order": {"agree": 1, "disagree": 0}, "mean_difference": 0.495, "mean_absolute_difference_as_percent_of_the_mean_size": 52.7, "mean_absolute_difference_in_changes_between_members_as_percent_of_their_mean_size": 3.5}, "HISS against HSE06": {"on_each_member's_sign": {"agree": 2, "disagree": 0}, "on_each_pair's_order": {"agree": 1, "disagree": 0}, "mean_difference": 0.395, "mean_absolute_difference_as_percent_of_the_mean_size": 42.0, "mean_absolute_difference_in_changes_between_members_as_percent_of_their_mean_size": 3.5}, "r²SCAN against HSE06": {"on_each_member's_sign": {"agree": 1, "disagree": 1}, "on_each_pair's_order": {"agree": 1, "disagree": 0}, "mean_difference": -0.49, "mean_absolute_difference_as_percent_of_the_mean_size": 52.1, "mean_absolute_difference_in_changes_between_members_as_percent_of_their_mean_size": 4.2}}}, {"quantity": "the mean of the two charges' relaxation energies, in eV", "methods_and_checks": ["DFT, in supercells of 120 to 224 sites, with the screened hybrid HSE06, r²SCAN with 1/ε∞ of exact exchange (DD-r²SCAN), the middle-range hybrid HISS and plain r²SCAN. Each has its own band edges and its own curves, along the line between the two charges' minima. A small v is a vacancy. These missed their lab check: 20 in HSE06, mostly in GaN, were too large by 0.17 eV on average (53% of their mean), as an offset and not a factor, though changes within a host were good to 28%."], "members": [{"member": "Si_N in wurtzite AlN", "note": "Its own record has further notes.", "HSE06": 0.73, "DD-r²SCAN": 0.77, "HISS": 0.8, "r²SCAN": 0.7}, {"member": "Si_N in β-Si₃N₄", "note": "It lies on site 1 of N's 2 kinds (3 Si at a mean 1.73 Å in the crystal). r²SCAN's rests on an extended curve.", "HSE06": 0.8, "DD-r²SCAN": 0.87, "HISS": 0.93, "r²SCAN": 0.67}], "agreement": {"margin": 0.03, "all methods": {"on_each_member's_sign": {"agree": 2, "disagree": 0}, "on_each_pair's_order": {"agree": 0, "disagree": 0, "too_close_to_tell": 1}}, "DD-r²SCAN against HSE06": {"on_each_member's_sign": {"agree": 2, "disagree": 0}, "on_each_pair's_order": {"agree": 1, "disagree": 0}, "mean_difference": 0.055, "mean_absolute_difference_as_percent_of_the_mean_size": 7.2, "mean_absolute_difference_in_changes_between_members_as_percent_of_their_mean_size": 42.9}, "HISS against HSE06": {"on_each_member's_sign": {"agree": 2, "disagree": 0}, "on_each_pair's_order": {"agree": 1, "disagree": 0}, "mean_absolute_difference_as_percent_of_the_mean_size": 13.1, "mean_absolute_difference_in_changes_between_members_as_percent_of_their_mean_size": 85.7}, "r²SCAN against HSE06": {"on_each_member's_sign": {"agree": 2, "disagree": 0}, "on_each_pair's_order": {"agree": 0, "disagree": 0, "too_close_to_tell": 1}, "mean_difference": -0.08, "mean_absolute_difference_as_percent_of_the_mean_size": 10.5, "mean_absolute_difference_in_changes_between_members_as_percent_of_their_mean_size": 142.9}}}, {"quantity": "the classical barrier to capturing a hole, in eV, where the level is in the gap and the curves give one under 2.5", "methods_and_checks": ["DFT, in supercells of 120 to 224 sites, with the screened hybrid HSE06, r²SCAN with 1/ε∞ of exact exchange (DD-r²SCAN), the middle-range hybrid HISS and plain r²SCAN. Each has its own band edges and its own curves, along the line between the two charges' minima. A small v is a vacancy. These missed their lab check: half of 16 in HSE06 were 0.12 to 2.3 eV where the measured activation energy is under 0.09, so a high one doesn't show that the real capture is slow."], "members": [{"member": "Si_N in wurtzite AlN", "note": "Its own record has further notes.", "r²SCAN": 0.09}, {"member": "Si_N in β-Si₃N₄", "note": "It lies on site 1 of N's 2 kinds (3 Si at a mean 1.73 Å in the crystal).", "DD-r²SCAN": 0.0, "HISS": 0.02}]}]}